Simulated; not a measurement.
{"formula": "Y3IrGa3", "space_group": "C2/m", "property": "relaxed structure and formation energy", "method": {"name": "r²SCAN", "program": "dft", "known_error": "On alloys and other crystals with few anions or none in our tests, it missed measured formation enthalpies by 0.05 eV per atom and volumes by 1.5% on average. Its competing phases and elements may have used any of our builds. Put on one zero, their energies agreed within 0.13 meV per atom in nine of ten, but about one magnetic run in fifty ended in another state."}, "notes": ["A learned potential took the relaxation's first steps, and DFT finished it. No distortion of lower symmetry was looked for, except any that an order of spins or orbitals brings, so the crystal may be unstable against one.", "The values with spin–orbit coupling rest on a further run, with no atom moved. All the others leave it out.", "The hull is built from a list of measured and predicted phases of these elements, in the same method. Most of those were relaxed by a learned potential and then loosely by DFT, which in a few left the potential's cell as it was.", "In our tests the cohesive energies of 22 transition metals missed by 0.4 eV per atom on average, and a compound carries its elements' errors in proportion.", "The states at the Fermi level are averaged over about 0.1 eV.", "A label such as Y1 counts that element's sites, in the structure's order.", "The formation energy is relative to hcp Y (ferromagnetic in r²SCAN, unlike the real metal; the moments lower that metal by about 40 meV per Y atom), fcc Ir and α-Ga.", "Our list of phases has no other structure of this formula, so none was compared."], "values": {"formation_energy_eV_per_atom": -0.832, "energy_above_hull_meV_per_atom": 12, "cohesive_energy_eV_per_atom": 4.83, "band_gap_eV": 0.0, "states_at_fermi_level_per_eV_per_atom": 0.39, "unenhanced_sommerfeld_coefficient_mJ_per_K2_per_mol_of_atoms": 0.92, "density_g_per_cm3": 7.23, "volume_Å3_per_atom": 21.91, "magnetic_order": "none", "formation_energy_with_spin_orbit_eV_per_atom": -0.83, "band_gap_with_spin_orbit_eV": 0.0, "states_at_fermi_level_with_spin_orbit_per_eV_per_atom": 0.4, "dimensions_of_bonding": 3, "is_polar": false, "nearest_neighbours_Å": {"Ir–Ga": 2.49, "Ga–Ga": 2.58, "Y–Ga": 2.98}, "neighbours": {"Y1": "7 Ga (4 at 3.00, 2 at 3.23 and 1 at 3.40 Å), 4 Ir (1 at 3.13, 2 at 3.14 and 1 at 3.22 Å) and 4 Y (1 at 3.52, 1 at 3.55 and 2 at 3.78 Å)", "Y2": "7 Ga at 3.04 to 3.15 Å and 6 Y at 3.63 to 3.89 Å", "Y3": "6 Ga at 2.98 to 3.22 Å, 2 Ir at 3.09 Å and 6 Y at 3.52 to 3.89 Å", "Ir": "4 Ga (2 at 2.49, 1 at 2.59 and 1 at 2.66 Å) and 6 Y at 3.09 to 3.22 Å", "Ga1": "3 Ir (2 at 2.49 and 1 at 2.59 Å), 1 Ga at 2.82 Å and 5 Y (1 at 2.98, 2 at 3.00 and 2 at 3.23 Å)", "Ga2": "2 Ga at 2.58 and 2.61 Å (105° apart) and 7 Y (2 at 3.04, 3 at 3.10 and 2 at 3.15 Å)", "Ga3": "1 Ga at 2.61 Å, 1 Ir at 2.66 Å (Ga–Ga–Ir 108°) and 7 Y at 3.00 to 3.22 Å"}, "shortest_distances_of_other_pairs_Å": {"Ir–Ir": 3.54}, "lowest_mixture_of_other_formulas": [{"formula": "YGa", "space_group": "Cmcm", "share_of_atoms": 0.49, "formation_energy_eV_per_atom": -0.764, "structure_is_from": "the Materials Project"}, {"formula": "Y6Ir5Ga7", "space_group": "P6_3/mcm", "share_of_atoms": 0.367, "formation_energy_eV_per_atom": -0.924, "structure_is_by_analogy": true}, {"formula": "Y3Ir2Ga2", "space_group": "Pbcm", "share_of_atoms": 0.143, "formation_energy_eV_per_atom": -0.908, "structure_is_from": "Alexandria"}], "energy_above_that_mixture_meV_per_atom": 12}, "structure": {"cell": {"a": 10.829, "b": 4.282, "c": 14.052, "beta": 109.67}, "sites": [["Y", "4i", 0.028, 0, 0.3825], ["Y", "4i", 0.1051, 0, 0.922], ["Y", "4i", 0.2373, 0, 0.238], ["Ir", "4i", 0.2537, 0, 0.6014], ["Ga", "4i", 0.3616, 0, 0.4625], ["Ga", "4i", 0.3923, 0, 0.9241], ["Ga", "4i", 0.4666, 0, 0.7658]], "relaxed_in": "r²SCAN", "before_relaxation": {"source": "a calculated one from the Alexandria database", "space_group": "C2/m", "cell": {"a": 10.843, "b": 4.204, "c": 14.412, "beta": 108.72}, "sites": [["Y", "4i", 0.0271, 0, 0.3819], ["Y", "4i", 0.1088, 0, 0.9227], ["Y", "4i", 0.2379, 0, 0.2368], ["Ir", "4i", 0.2597, 0, 0.6152], ["Ga", "4i", 0.3552, 0, 0.464], ["Ga", "4i", 0.3924, 0, 0.9251], ["Ga", "4i", 0.4739, 0, 0.7703]]}}, "notes_on_the_results": {"notes": ["No lower state came from starting with parallel spins."]}, "run_times": {"relaxation_and_ground_state": ["The learned potential PET-MAD, first guess at the structure, which DFT may not use (14 atoms): 18 s on 4 vCPUs (AMD EPYC).", "r²SCAN single point (14 atoms, 36 k-points, spin-polarised): 3 s on one H100 GPU.", "r²SCAN single point, 4 runs (14 atoms): from 12 s (120 k-points, light settings) to 85 s (120 k-points, spin-polarised, light settings) on 4 vCPUs, summing to 2.9 min.", "r²SCAN relaxation (14 atoms, 144 k-points, 9 steps): 22 s on 16 vCPUs (AMD EPYC).", "r²SCAN single point with band energies (14 atoms, 144 k-points, bands at 236 k-points): 38 s on 16 vCPUs (AMD EPYC).", "r²SCAN single point with density of states (14 atoms, 98 k-points, 784-point k-mesh for the density of states): 52 s on 4 vCPUs (Intel Xeon 6975P-C).", "r²SCAN+SOC single point with density of states (14 atoms, 98 k-points, 784-point k-mesh for the density of states): 83 s on 16 vCPUs (Intel Xeon).", "Together these used 54 vCPU-minutes and 3 s of an H100."]}}